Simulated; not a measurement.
{"formula": "YScCuAg", "space_group": "P4mm", "property": "Bader charges", "method": {"name": "r²SCAN, with Bader's analysis of the density", "program": "our DFT code", "known_error": "In our tests on over 100 crystals, our DFT code's and VASP's mean charges of an element differed by 0.01 e in the median, and by about 0.3 e at most, in perchlorates, where our DFT code's match a calculation with all the electrons."}, "notes": ["A Bader charge is not an oxidation state: in a salt it's usually smaller, and in an alloy it also counts how the atoms share the space.", "Our own script averages the atoms' charges, and gives any maximum of the density on a bond between two like atoms of a non-metal or metalloid to those atoms.", "Electrons between the atoms, as in an electride, count as an atom's unless the density has a maximum there."], "values": {"mean_charges_e": {"Y": 1.52, "Sc": 1.51, "Cu": -1.56, "Ag": -1.47}, "mean_basin_volumes_Å3": {"Y": 17.0, "Sc": 11.9, "Cu": 24.2, "Ag": 27.9}}, "structure": {"cell": {"a": 3.408, "c": 6.977}, "sites": [["Y", "1a", 0, 0, 0], ["Sc", "1a", 0, 0, 0.4688], ["Cu", "1b", 0.5, 0.5, 0.2659], ["Ag", "1b", 0.5, 0.5, 0.7069]], "relaxed_in": "r²SCAN", "starting_structure": "a calculated one from the Alexandria database"}, "ground_state": {"method": "r²SCAN", "program": "our DFT code", "energy_above_hull_meV_per_atom": 36, "magnetic_order": "none"}, "run_times": {"this_property": ["Our DFT code, r²SCAN single point with Bader charges (4 atoms, 2,700 k-points): 28 s on 4 vCPUs (AMD EPYC)."]}}